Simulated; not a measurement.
{"formula": "Pb3(SeO3)2I2", "space_group": "C2/c", "property": "electric field gradients and quadrupole couplings", "method": {"name": "r²SCAN", "program": "dft", "known_error": "In our tests on 74 crystals, 83 quadrupole couplings of various elements lay typically 10% from the measured ones, and within 25% four times in five, though small ones can be far off."}, "notes": ["The gradients are for atoms at rest. Vzz is the tensor's principal value of largest size. A coupling is the size of eQVzz/h, for the isotope's tabulated quadrupole moment Q (Stone, IAEA, INDC(NDS)-0833, 2021). A site's number counts its element's sites in the structure's order.", "Spin–orbit coupling is left out, which can move the gradients at and beside Pb and I. In our tests it moved some heavy elements' by next to nothing, and Bi's in Bi₂Se₃ by over half.", "We haven't compared a gradient at Pb1 and Pb2 with measurement, so the known error doesn't cover it.", "The remaining notes are on the crystal's structure and ground state.", "The gap in r²SCAN is typically 20 to 30% too narrow, by our tests.", "With spin–orbit coupling a gap in r²SCAN is usually too narrow, so it needn't be nearer the real one than the gap without."], "caution": "The crystal's structure or ground state is in some doubt; see the notes after the results.", "structure": {"cell": {"a": 13.522, "b": 5.794, "c": 14.618, "beta": 93.76}, "sites": [["Pb", "4e", 0, 0.0772, 0.25], ["Pb", "8f", 0.2056, 0.4758, 0.8455], ["Se", "8f", 0.1018, 0.491, 0.6313], ["I", "8f", 0.1403, 0.0109, 0.946], ["O", "8f", 0.0171, 0.4515, 0.3501], ["O", "8f", 0.1368, 0.2683, 0.7043], ["O", "8f", 0.1555, 0.2853, 0.1978]], "relaxed_in": "r²SCAN", "starting_structure": "a calculated one from the Materials Project"}, "values": {"sites": {"Pb1": {"Vzz_1e21_V_per_m2": 5.82, "asymmetry": 0.6}, "Pb2": {"Vzz_1e21_V_per_m2": 10.4, "asymmetry": 0.1}, "Se": {"Vzz_1e21_V_per_m2": -35.5, "asymmetry": 0.2}, "I": {"Vzz_1e21_V_per_m2": -12.6, "asymmetry": 0.73, "Vzz_axis": "at 77° to its shortest bond (to Pb)", "isotope": "127I", "quadrupole_coupling_size_MHz": 210, "highest_NQR_line_MHz": 58.2}, "O1": {"Vzz_1e21_V_per_m2": 14.3, "asymmetry": 0.37, "isotope": "17O", "quadrupole_coupling_size_MHz": 8.86, "highest_NQR_line_MHz": 2.59}, "O2": {"Vzz_1e21_V_per_m2": 12.8, "asymmetry": 0.21, "isotope": "17O", "quadrupole_coupling_size_MHz": 7.95, "highest_NQR_line_MHz": 2.36}, "O3": {"Vzz_1e21_V_per_m2": 12.7, "asymmetry": 0.09, "isotope": "17O", "quadrupole_coupling_size_MHz": 7.85, "highest_NQR_line_MHz": 2.35}}}, "ground_state": {"method": "r²SCAN", "program": "dft", "energy_above_hull_meV_per_atom": 0, "magnetic_order": "none"}, "notes_on_the_results": {"notes": ["By Löwdin's projections, I's p orbital along the axis of Vzz holds 1.88 electrons, and the two across it 1.75 each on average. These counts move charge from anions to cations, so they compare only between sites with like neighbours, and to about 0.03 electron. In our tests an imbalance of under 0.2 electron followed the gradient poorly.", "The remaining notes are on the crystal's structure and ground state.", "The ground state's band edges weren't searched for again with spin–orbit coupling, so its gap with that may be too wide."]}, "run_times": {"this_property": ["r²SCAN single point with electric field gradients (26 atoms, 80 k-points): 18 s on 16 vCPUs (AMD EPYC).", "r²SCAN single point (26 atoms, 80 k-points): 23 s on 16 vCPUs (AMD EPYC).", "Together these used 11 vCPU-minutes."]}}